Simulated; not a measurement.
{"formula": "GaAl3P4", "space_group": "P-43m", "property": "electronic permittivity and Born charges", "method": {"name": "HSE06 perturbation theory, with the ions held, on the structure from r²SCAN", "program": "dft", "known_error": "In our tests of HSE06 on 19 crystals without moments, the electronic permittivity was typically 2% from the measured one, and at worst 35% too low."}, "notes": ["The indices and the reflectance, at normal incidence, hold well below the gap and above the vibrations, and the polarisability is by Clausius and Mossotti's relation.", "Tensors have x along a and y in the plane of a and b, and a Born tensor is that of the atom at its site's listed position, with a row for each direction of the field.", "The structure's stability wasn't tested in HSE06.", "The remaining notes are on the crystal's structure and ground state.", "The gap in r²SCAN is typically 20 to 30% too narrow, by our tests."], "structure": {"cell": {"a": 5.474}, "sites": [["Ga", "1a", 0, 0, 0], ["Al", "3c", 0, 0.5, 0.5], ["P", "4e", 0.2502, 0.2502, 0.2502]], "relaxed_in": "r²SCAN", "starting_structure": "an ordered model of a disordered alloy, made by putting other elements into a structure from the Materials Project or the Crystallography Open Database and relaxing it with the learned potential PET-OMat"}, "values": {"electronic_permittivity": 7.64, "refractive_index": 2.76, "principal_refractive_indices": [2.765, 2.765, 2.765], "birefringence": 0.0, "reflectance_below_the_gap": 0.22, "electronic_polarisability_Å3_per_formula_unit": 27.0, "electronic_permittivity_tensor": [[7.64, 0, 0], [0, 7.64, 0], [0, 0, 7.64]], "born_charges_e": [{"site": "Ga", "mean": 2.28}, {"site": "Al", "mean": 2.23, "tensor": [[2.11, 0, 0], [0, 2.29, 0], [0, 0, 2.29]]}, {"site": "P", "mean": -2.24, "tensor": [[-2.24, -0.03, -0.03], [-0.03, -2.24, -0.03], [-0.03, -0.03, -2.24]]}]}, "ground_state": {"method": "r²SCAN", "program": "dft", "energy_above_hull_meV_per_atom": 3, "magnetic_order": "none"}, "run_times": {"this_property": ["HSE06 single point (8 atoms, 32 k-points): 7 s on 16 vCPUs (AMD EPYC).", "HSE06 DFPT permittivity and Born charges with their ground state (8 atoms, 32 k-points, 144-point k-mesh for the field's response in a reduced basis, 3×3×3 k-mesh for the exact exchange in that response): 5.0 min on 16 vCPUs (AMD EPYC).", "Together these used 82 vCPU-minutes."]}}